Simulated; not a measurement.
{"material": "amorphous Si₅₀K₃₀P₂₀ oxide", "nominal_atomic_percent": {"K": 11.32, "O": 62.26, "P": 7.55, "Si": 18.87}, "how_its_cells_were_made": "The learned potential PET-MAD-S 1.6 cooled 6 melts of about 100 atoms (starting temperature 3200 to 4400 K) at 70 to 97 K/ps, with its pressure corrected to DFT's, to 45% of their starting temperature, and then to 300 K in a few ps. VASP, in r²SCAN+rVV10 without spin, then relaxed each glass's atoms and volume at 0 K. Springs kept the hot anions from pairing. So fast a quench leaves more disorder than a real glass has, and the composition may really crystallise or unmix.", "cells": 6, "density": {"method": "The volume that VASP's r²SCAN+rVV10 gave after the learned potential's quench.", "known_error": "It was 4% from the measured density (root mean square) in 45 oxide glasses and dense films.", "g_per_cm3": 2.33}, "thermal_conductivity": {"method": "Calculated by the harmonic theory of Allen and Feldman, in r²SCAN+rVV10 without spin, by our plane-wave PAW DFT code. That relaxed each cell's atoms again at its volume, to 0.003 eV/Å, and found its force constants by perturbation theory, at 500 eV and Γ. They were interpolated to 4×4×4 wavevectors, with the long-ranged forces of the Born charges. A mode's diffusivity sums its couplings to the others by the heat flux, and we gave that sum's delta function a Gaussian's standard deviation of 1.3 to 1.4 meV, which is four spacings of the lower half of the modes. The modes have Bose–Einstein statistics, and the structure is frozen at every temperature. Anharmonicity, the long free paths of sound waves, any electrons' heat and a film's interfaces are left out.", "known_error": "It usually reads low, and it failed its check on films. For about 55 bulk oxide glasses at room temperature, it gave a median 0.8 of the measured value, and 0.65 to 1.1 for eight in ten. About a quarter of those were measured as diffusivities, which we multiplied by our own heat capacities. For 19 oxide and nitride films the median was 0.8 too, but that range was 0.5 to 1.6, and it predicted the changes between one laboratory's films no better than assuming none. In–Zn and In–Ga–Zn oxides read 0.45 to 0.75, and no oxide of Hf or Zr could be checked. Other temperatures are nearly unchecked, and the cold values can be much lower still, as Si₃N₄'s was at 100 K.", "numerical_tests": "In tests on three to fourteen oxide cells each, other k-points, a higher cutoff or HSE06 moved the value at 300 K by under 2%. Twice the atoms moved Al₂O₃'s by 2%, and SiO₂'s by −1 ± 8%. VASP's force constants, with our own sum, agreed within 3% in two cells.", "cautions": ["Some of these results are doubtful; see the notes after them."], "at_300_k_w_per_m_k": 0.527, "its_standard_error_over_the_cells": 0.02, "by_cell_at_300_k_w_per_m_k": {"1": 0.573, "2": 0.509, "3": 0.515, "4": 0.515, "5": 0.459, "6": 0.59}, "thermal_diffusivity_at_300_k_mm2_per_s": 0.31, "by_temperature_w_per_m_k": {"100 K": 0.319, "150 K": 0.399, "200 K": 0.454, "250 K": 0.495, "300 K": 0.527, "400 K": 0.572, "500 K": 0.602, "600 K": 0.622}, "notes_on_the_results": {"cautions": ["In cells 2, 5 and 6, some interpolated modes away from Γ are imaginary, and are left out.", "In cell 5, halving or doubling the Gaussian changes the value at 300 K by 10%."]}}, "minimum_thermal_conductivity": {"method": "Cahill and Pohl's formula, for comparison, with the speeds of sound from Voigt's averages of VASP's r²SCAN+rVV10 elastic constants. For those a learned potential proposed how the ions follow a strain.", "known_error": "For about 75 oxides and nitrides, the value at 300 K was a median 1.0 times the measured one, and 0.7 to 1.6 for eight in ten. Such cells' Young's moduli average about a fifth under the measured ones, so the speeds are probably a tenth low.", "longitudinal_and_transverse_speeds_km_per_s": [4.32, 2.48], "at_300_k_w_per_m_k": 0.77, "at_high_temperature_w_per_m_k": 0.83}, "thermodynamics": {"method": "Our harmonic sums over the same r²SCAN+rVV10 modes of our DFT code, at constant volume.", "known_error": "They weren't checked against measurements. They leave out anharmonicity, expansion, the glass transition and the configurational entropy.", "heat_capacity_j_per_g_k": {"100 K": 0.328, "150 K": 0.46, "200 K": 0.567, "250 K": 0.655, "300 K": 0.728, "400 K": 0.839, "500 K": 0.915, "600 K": 0.967}, "vibrational_entropy_at_300_k_j_per_k_and_mole_of_atoms": 18.5, "zero_point_energy_mev_per_atom": 92.9}, "vibrations": {"method": "Our sums over the same harmonic r²SCAN+rVV10 modes and Allen–Feldman diffusivities of our DFT code, with the cells pooled. A participation ratio is 1 where all atoms share a mode's energy equally.", "known_error": "They weren't checked against measurements. In four cells of various glasses, VASP's wavenumbers agreed within about 5 cm⁻¹ (root mean square). So small a cell describes the lowest band poorly, and overstates a localised mode's participation ratio.", "columns": ["per cent of the modes", "their mean diffusivity in mm²/s", "per cent of the conductivity at 300 K", "their mean participation ratio at Γ", "per cent of the infrared intensity at Γ, by the Born charges of every cell"], "by_wavenumber_per_cm": {"0 to 100": [11.9, 0.546, 32.3, 0.27, 0.8], "100 to 200": [16.1, 0.384, 29.7, 0.3, 2.2], "200 to 300": [10.5, 0.252, 11.9, 0.37, 1.3], "300 to 400": [10.6, 0.233, 9.9, 0.39, 3.1], "400 to 500": [10.2, 0.2, 7.1, 0.38, 8.7], "500 to 600": [6.3, 0.14, 2.6, 0.29, 4.1], "600 to 700": [4.5, 0.171, 1.8, 0.29, 3.3], "700 to 800": [6.3, 0.164, 1.9, 0.24, 7.4], "800 to 900": [3.5, 0.07, 0.4, 0.13, 4.6], "900 to 1000": [4.3, 0.113, 0.5, 0.1, 20.6], "1000 to 1100": [6.5, 0.176, 0.9, 0.18, 22.8], "1100 to 1200": [6.1, 0.196, 0.8, 0.17, 13.6], "1200 to 1300": [2.4, 0.076, 0.1, 0.05, 5.2], "1300 to 1400": [0.8, 0.074, 0.0, 0.04, 2.1]}}, "dielectric_response": {"method": "Perturbation theory in r²SCAN+rVV10 by our DFT code, on a shifted 2×2×2 mesh, with the ions' part from the harmonic modes at Γ. One soft mode can dominate that part in a cell, so these are medians over every cell.", "known_error": "These weren't themselves checked against measurements. In 356 oxide cells both constants were a median 2% above those of a method in VASP, whose static constant erred by about 25% against measured oxides. That one was 1.6 to 1.8 times too high for five of nine films with much La or Zr, and only 0.4 to 0.6 of the four highest measured constants, those of Nb₂O₅, SrTa₂O₆, LaLuO₃ and a bismuth borate.", "electronic_dielectric_constant": 2.19, "static_dielectric_constant": 5.66, "mean_born_charges_e": {"K": 1.18, "O": -1.54, "P": 3.22, "Si": 3.08}}, "run_times": ["r²SCAN+rVV10 relaxation, perturbation theory with a field and Allen–Feldman sums in our DFT code, 6 runs (98 to 103 atoms): 449 to 645 s each on 16 vCPUs (AMD EPYC)."]}